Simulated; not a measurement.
{"formula": "BaZn2As2", "space_group": "Pnma", "property": "point defect", "of": {"defect": "La on Ba's site"}, "method": {"name": "r²SCAN supercell at one k-point, searched from several starting structures in PBEsol, corrected for its size, and set against HSE06's band edges", "program": "VASP 6.6.1, with our DFT code for the band edges and the permittivity, and pydefect 0.10.1 for the correction", "known_error": "Twenty donors' levels were 0.15 eV from measured ones on average, but the seven deeper than 0.1 eV were 0.4 off and the worst 1.4; formation energies were 0.5 eV off for Schottky and Frenkel pairs, nearly all in halides, and a like calculation of neutral oxygen vacancies was 0.8 eV off."}, "notes": ["Only the nearest neighbours are listed, so longer bonds may be left out."], "caution": "Some of these results are doubtful; see the notes after them.", "values": {"host_band_gap_eV": 0.78, "stable_charges": [1, 0], "further_charges_may_be_stable": true, "transition_levels": [{"charges": "+1/0", "above_valence_band_eV": 0.77, "below_conduction_band_eV": 0.01, "kind": "shallow donor"}], "formation_energy_with_fermi_level_at_valence_band_top_eV": {"+1": -0.03, "0": 0.74}, "formation_energy_with_fermi_level_in_mid_gap_eV": 0.36, "growth_for_these_energies": {"favours_the_defect": "most", "chemical_potentials_from_elements_at_0_K_eV": {"La": -3.05, "Ba": -2.87}, "in_equilibrium_with": ["solid LaAs from the Materials Project", "solid LaZn₁₃ from the Materials Project", "solid LaZn₃As₃ from the Materials Project"]}}, "structure": {"cell": {"a": 10.032, "b": 4.246, "c": 10.874}, "sites": [["Ba", "4c", 0.247, 0.25, 0.3262], ["Zn", "4c", 0.048, 0.25, 0.6172], ["Zn", "4c", 0.099, 0.25, 0.0505], ["As", "4c", 0.3504, 0.25, 0.0399], ["As", "4c", 0.4788, 0.25, 0.6595]], "relaxed_in": "r²SCAN", "starting_structure": "a measured one from the Crystallography Open Database"}, "ground_state": {"method": "r²SCAN", "program": "our DFT code", "energy_above_hull_meV_per_atom": 0, "magnetic_order": "none"}, "notes_on_the_results": {"notes": ["Charges from +1 to −1 were calculated, in a supercell of 60 atoms whose images lie 10.0 Å apart. There, at one mean-value k-point, away from Γ, VASP relaxed ten defect structures with PBEsol, and then, with r²SCAN, the best at each charge that the defect held. A relaxation stops, often at its first step in the second functional, once it is predicted to gain under 4 meV more in the first or 8 meV in the second, and that gain is counted. One that runs out of steps may have up to 50 meV left. The size correction (after Kumagai and Oba) uses a static permittivity of 19 to 24 by axis, from our DFT code's perturbation theory with r²SCAN. That functional gives this crystal a direct gap of only 0.54 eV, so the permittivity is a rough one, from a coarse k-mesh that avoids the points of high symmetry.", "Aligned by the mean electrostatic potential, HSE06's valence-band top lies 0.17 eV below r²SCAN's, and its conduction-band bottom 0.10 eV above r²SCAN's, whose gap is 0.51 eV with the supercell's settings. Unless it is said below, a deep level stays put while those edges move, so its depth changes by that edge's shift.", "The level (+1/0) is shallow: no deeper state of its electron was found by a search that began in PBEsol, and a hydrogen-like model with a calculated band mass of 0.34 free-electron masses binds it by under 0.01 eV.", "At a charge of +1, it has 7 As at 3.13 to 3.52 Å and 9 Zn at 3.33 to 3.78 Å, where Ba had 7 As at 3.28 to 3.60 Å and 9 Zn at 3.35 to 3.78 Å.", "Where La has a partly filled d or f shell, its levels are less sure, since r²SCAN misplaces such a shell. At a charge of −1 the extra electrons spread widely from each of the search's usual starting structures that settled in PBEsol, whose conduction band lies too low. So four distorted starting structures were relaxed again at a k-point where that band lies 0.58 eV higher. None gave a settled structure with those electrons localised in the gap. A DX centre isn't ruled out.", "With the Fermi level at the valence-band top, the formation energy is 2.21 eV at a charge of −1. By these runs that charge is never stable, and in a larger cell the defect may not keep it.", "With the Fermi level less than 0.03 eV above the valence-band top its energy is below zero, so it would form until it had pushed the Fermi level back.", "The remaining notes are on the crystal's structure and ground state.", "Learned potentials relaxed some other structures of this formula and put them higher, and DFT didn't calculate them, so one may still be lower.", "At its size, the gap in r²SCAN is typically 20 to 40% too narrow, by our tests, and can be under half the real one."]}, "run_times": {"this_property": ["Our DFT code, r²SCAN single point (20 atoms, 24 k-points): 17 s on 4 vCPUs (Intel Xeon 6975P-C).", "Our DFT code, HSE06 single point (20 atoms, 32 k-points): 1.8 min on 32 vCPUs (AMD EPYC).", "Our DFT code, r²SCAN single point with band energies (20 atoms, 63 k-points, bands at 4 k-points): 18 s on 4 vCPUs (AMD EPYC 9R45).", "Our DFT code, r²SCAN DFPT permittivity and Born charges with their ground state (20 atoms, 20 k-points): 46 s on one H100 GPU.", "Our DFT code, r²SCAN DFPT Γ-point phonons with their ground state (20 atoms, 20 k-points): 24 min on 16 vCPUs (AMD EPYC).", "pydefect, finite-size charge corrections, 10 runs: 2 to 3 s each on 4 vCPUs, summing to 28 s.", "Its runs, timed or not, include those on the perfect crystal, and any on an element, but not those behind its hull of competing phases."]}}